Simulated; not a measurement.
{"formula": "Sr2CaSnN", "space_group": "P4/mmm", "property": "magnetic ground state among collinear orders", "method": {"name": "r²SCAN+rVV10", "program": "dft", "known_error": "On metals with no moment on V to Ni or in an f shell in our tests, it told rightly whether a magnet has a net moment or is an antiferromagnet in 4 of 7, gave moments to 7 of 18 that have no magnetic order, and made weak magnets' moments several times too large. Its competing phases and elements may have used any of our builds. Put on one zero, their energies agreed within 0.13 meV per atom in nine of ten, but about one magnetic run in fifty ended in another state."}, "notes": ["The values leave out spin–orbit coupling."], "values": {"magnetic_order": "none", "kind_of_order_is_decided_in_this_method": true, "net_moment_μB_per_formula_unit": 0.0}, "structure": {"cell": {"a": 5.26, "c": 4.806}, "sites": [["Sr", "2e", 0, 0.5, 0.5], ["Ca", "1a", 0, 0, 0], ["Sn", "1c", 0.5, 0.5, 0], ["N", "1b", 0, 0, 0.5]], "relaxed_in": "r²SCAN+rVV10", "starting_structure": "a calculated one from the Alexandria database"}, "ground_state": {"method": "r²SCAN+rVV10", "program": "dft", "energy_above_hull_meV_per_atom": 28}, "notes_on_the_results": {"notes": ["Weak moments appear on a coarse mesh of k-points, but not on the finest."]}}